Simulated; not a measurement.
{"formula": "MgGeN2", "space_group": "I-42d", "property": "point defect", "of": {"defect": "N vacancy"}, "method": {"name": "HSE06 supercell at one k-point, with the atoms held where r²SCAN left them after a search in PBEsol, and corrected for its size", "program": "VASP 6.6.1, with our DFT code for the band gap and the permittivities, and pydefect 0.10.1 for the correction", "known_error": "Seven anion vacancies' levels were 0.5 eV from measured ones on average."}, "notes": ["Charges from +3 to −1 were calculated, in a supercell of 80 atoms whose images lie 9.8 Å apart. There, at one mean-value k-point, away from Γ, VASP relaxed eleven defect structures with PBEsol, and then, with r²SCAN, the best at each charge that the defect held. A relaxation stops, often at its first step in the second functional, once it is predicted to gain under 4 meV more in the first or 8 meV in the second, and that gain is counted. One that runs out of steps may have up to 50 meV left. The size correction (after Kumagai and Oba) uses a static permittivity of 8.3 to 9.7 by axis.", "The remaining notes are on the crystal's structure and ground state.", "The gap in r²SCAN is typically 20 to 30% too narrow, by our tests."], "caution": "Some of these results are doubtful; see the notes after them.", "structure": {"cell": {"a": 4.681, "c": 8.559}, "sites": [["Mg", "4a", 0, 0, 0], ["Ge", "4b", 0, 0, 0.5], ["N", "8d", 0.2889, 0.25, 0.125]], "relaxed_in": "r²SCAN", "starting_structure": "a calculated one from the Alexandria database"}, "values": {"host_band_gap_eV": 3.96, "stable_charges": [3, 2, 1, 0, -1], "transition_levels": [{"charges": "+3/+2", "above_valence_band_eV": 0.38, "below_conduction_band_eV": 3.58}, {"charges": "+2/+1", "above_valence_band_eV": 0.43, "below_conduction_band_eV": 3.53}, {"charges": "+1/0", "above_valence_band_eV": 2.76, "below_conduction_band_eV": 1.2}, {"charges": "0/-1", "above_valence_band_eV": 3.26, "below_conduction_band_eV": 0.7}]}, "ground_state": {"method": "r²SCAN", "program": "our DFT code", "energy_above_hull_meV_per_atom": 27, "magnetic_order": "none"}, "notes_on_the_results": {"notes": ["VASP then ran HSE06 on five of the defect's structures and on the perfect cell, with the atoms held. Those are the states that were stable in r²SCAN or might become so, and the hybrid hasn't tested any other charge. The valence-band top is the perfect cell's highest level, moved by r²SCAN's step from its k-point to the true top, and the gap of 4.0 eV is HSE06's by our DFT code.", "As the Fermi level rises through the gap, the defect's charge goes from +3 to +2, then +1, then 0, then −1. (+3/+2) lies 0.38 eV above the valence-band top and 3.58 eV below the conduction-band bottom. (+2/+1) lies 0.43 eV above the valence-band top and 3.53 eV below the conduction-band bottom. (+1/0) lies 2.76 eV above the valence-band top and 1.20 eV below the conduction-band bottom. (0/−1) lies 3.26 eV above the valence-band top and 0.70 eV below the conduction-band bottom.", "Counting from the valence-band top, the study from r²SCAN's energies, in the same gap, has (+3/+2) at 0.28 eV; (+2/+1) at 0.43 eV; (+1/0) at 2.71 eV; (0/−1) at 3.28 eV.", "At a charge of +3, its 2 nearest Ge (at first 1.87 Å away) move about 0.45 Å outwards, and its 2 nearest Mg (at first 2.08 Å away) move about 0.3 Å outwards. At a charge of +2, with one unpaired electron and 70% of the atoms' spin on two Ge and four N, its 2 nearest Ge (at first 1.87 Å away) move about 0.2 Å outwards, and its 2 nearest Mg (at first 2.08 Å away) move about 0.2 Å outwards. At a charge of +1, its 2 nearest Ge (at first 1.87 Å away) move about 0.05 Å inwards, and its 2 nearest Mg (at first 2.08 Å away) move about 0.1 Å outwards. At a charge of 0, with one unpaired electron and 75% of the atoms' spin on two Ge and two N, its 2 nearest Ge (at first 1.87 Å away) move about 0.05 Å inwards, and its 2 nearest Mg (at first 2.08 Å away) move by under 0.05 Å on average. At a charge of −1, its 2 nearest Ge (at first 1.87 Å away) move about 0.05 Å inwards, and its 2 nearest Mg (at first 2.08 Å away) move about 0.1 Å inwards.", "The charge +2 is stable by only 0.02 eV, which is within this method's error, so it may not be stable at all. HSE06 often makes so wide a gap too narrow, by a few tenths of an eV or, in the widest, by over 2 eV, so levels may lie further from one edge or both than is given, and one just inside the true gap may be missed.", "The remaining notes are on the crystal's structure and ground state.", "The crystal lies 27 meV per atom above another structure of this formula, one from the Materials Project in space group Pna2_1."]}, "run_times": {"this_property": ["Our DFT code, r²SCAN single point (8 atoms, 5×5×5 k-mesh): 5 s on 4 vCPUs (AMD EPYC).", "Our DFT code, HSE06 single point with band energies (8 atoms, 75 k-points, bands at 2 k-points): 18 s on 16 vCPUs (AMD EPYC).", "Our DFT code, r²SCAN single point with band energies (8 atoms, 6×6×6 k-mesh, bands at 4 k-points): 6 s on 4 vCPUs (AMD EPYC).", "Our DFT code, r²SCAN DFPT Γ-point phonons, permittivity and Born charges with their ground state (8 atoms, 5×5×5 k-mesh, further k-points of its own for the field's response): 35 s on 4 vCPUs (AMD EPYC).", "pydefect, finite-size charge corrections, 16 runs: 2 to 3 s each on 4 vCPUs (Intel Xeon), summing to 33 s.", "Its runs, timed or not, include those on the perfect crystal, and the semilocal search for the defect's structures."]}}